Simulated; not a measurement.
{"formula": "CaAu6Sn", "space_group": "P-1", "property": "band gap", "method": {"name": "HSE06, without phonons or spin–orbit coupling", "program": "dft", "known_error": "In our tests HSE06 closed several narrow gaps, of up to 0.3 eV, and an optical one of 0.75 eV. A zero can also be false where the real crystal has a lower symmetry."}, "structure": {"cell": {"a": 5.48, "b": 5.402, "c": 5.965, "alpha": 79.77, "beta": 70.06, "gamma": 88.36}, "sites": [["Ca", "1a", 0, 0, 0], ["Au", "2i", 0.0169, 0.4382, 0.2493], ["Au", "2i", 0.2719, 1.0147, 0.4418], ["Au", "2i", 0.4895, 0.7387, 0.0427], ["Sn", "1h", 0.5, 0.5, 0.5]], "relaxed_in": "r²SCAN", "starting_structure": "a calculated one from the Alexandria database"}, "values": {"band_gap_eV": 0.0, "band_gap_with_spin_orbit_eV": null}, "ground_state": {"method": "r²SCAN", "program": "dft", "energy_above_hull_meV_per_atom": 59, "band_gap_eV": 0.0, "band_gap_with_spin_orbit_eV": 0.0, "magnetic_order": "none"}, "notes_on_the_results": {"notes": ["HSE06 with spin–orbit coupling wasn't run, since so plain a metal would have no gap with it either."]}, "run_times": {"this_property": ["HSE06 single point with band energies (8 atoms, 100 k-points, bands at 13 k-points): 28 s on 16 vCPUs (AMD EPYC)."]}}